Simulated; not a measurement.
{"film": "amorphous In–Ga–Zn oxide (In:Ga:Zn = 1:4:1)", "defect": "a proton", "series": "Protons in whole cells of amorphous In–Ga–Zn oxides, from film to film", "method": "Plane-wave PAW DFT in our DFT code, at the one k-point (¼, ¼, ¼) and at the film's own fixed lattice. r²SCAN found the structures, with the middle of a smooth cutoff at 330 eV in the searches and then at 540 eV. HSE06, DD-PBE0 and HISS are single points at those structures, at 510 eV. DD-PBE0 has 1/ε∞ = 0.294 of exact exchange, by the film's calculated ε∞, and HISS is a double range-separated hybrid. An even number of electrons was relaxed without spin, and then tested for a lower magnetic state in r²SCAN, but not in the hybrids. \"HSE06, relaxed\" has each structure converged again in HSE06. The search alone was at the k-point (½, ½, ½). A site is named by the metals about its O in the perfect film. The proton was relaxed from three starts on every O, and from more on the lower ones, with no anneal of the film. The hydride was relaxed in holes throughout the cell, and again about the lowest. A minimum or a hop wasn't kept if its atoms that move over 0.5 Å are 20 or more, and form a chain across the cell, and so join their own images. A glass can relax for good when it's disturbed. So at low or limiting minima the defect was undone and the film relaxed, and any gain of over 0.05 eV was added back there, and at each minimum that is nearer to that film than to the first. That test can miss a gain, so a low site may still owe some of its depth to one. It can also find a gain that a form hadn't taken, which puts that form too high. At −1, H was also searched throughout the cell as a hydroxyl beside two electrons that metals trap, mostly by drawing two metals together as the O between them made way. That search was at (¼, ¼, ¼), and passed over any form whose undoing left the glass itself lower. Each such form has its own correction for images. It had no hops, so how fast it arises is unknown. Hops between those minima were then tried in rounds, the likeliest to carry the flow first, by nudged elastic bands or from guessed saddles, and each saddle was converged and relaxed down both sides. It gets the lesser of their gains, and lies no lower than either. A converged elastic band also joins its own ends, at its top, and a low one that failed to was run longer, with twice the images. A band can step over a narrow saddle or a gain, or pass through a minimum or a hop that spans the cell, and so may join its ends too low. The search paired only minima whose O lie within 3.5 Å in the perfect film, and tried at most two hops between two O. But the film can shift two O together, so a last stage also allowed pairs whose O lie further apart, and any hop that was guessed to be low. It tried those that were likely to lower the way across, in up to six rounds. The long-range barrier is the top of the lowest way that was found from a site to its own periodic image, over the cell's lowest site, without the zero-point energy. The diffusivity D is that of one defect in equilibrium on the whole periodic network, as the mean of three axes. The search aims at the lowest way in any direction, so D is often that of one channel, which repeats from cell to cell. Rates are from harmonic transition-state theory with quantum modes and no thermal expansion, times Skodje and Truhlar's tunnelling factor for a parabolic barrier. A prefactor is one saddle's rate divided by exp(−barrier/kT), so it includes the zero-point energy, which the barrier leaves out. Every method's rate has r²SCAN's prefactor, in which any other mode within 15 cm⁻¹ of zero counts as 15. The modes are the whole cell's, at the search's settings. A site's share of the time includes its vibrations' free energy, and a rate from the lowest site counts only for that site's share. Only the sites and saddles that matter most were converged at 540 eV, and have their own hybrids and modes. The rest keep the search's energies, moved as those moved on average, though a hybrid can reorder them by a few tenths of an eV. A linear fit of ours, of the hybrids' energies to interatomic distances, then picked any further minima of charge +1 that a hybrid might put under the lowest, and up to three of those were converged too. One was passed over if it lay in another relaxed film, or if its own or a neighbour's undoing showed a gain in r²SCAN, or by that fit one of over half its depth in a hybrid. No value is the fit's. It also picked saddles to converge, where their assumed heights made a hybrid's way across seem too low or too high. A step's free energy is never taken as lower than that of either end. Where unconverged minima more than halved D in that way, the weightiest were converged too. A missed hop would make D too low, and a missed deeper site too high. A real film also has rarer and deeper sites than one cell, and other defects that trap, so fewer defects should move more slowly there. A formation energy has the Fermi level at the same method's conduction edge, with the atoms at rest, counts O from ½O₂ and H from ½H₂, and has Kumagai and Oba's correction for a charge's images, as the mean over the cell's converged structures at that charge. The level is the Fermi level at which the lowest forms that were found at the two charges tie, wherever they lie in the cell. It's counted from that edge, so one in the gap is negative. D at the edge is for the Fermi level at the conduction edge, if the proton freely becomes the cell's lowest hydride or, where that was searched, its lowest hydroxyl beside two trapped electrons, which are assumed not to move. It counts H's own three modes in each. A hydride can in fact hop, which may raise it by several decades where the (+1/−1) level is in the gap, while a lower form at −1 would lower it. In, Ga and Zn count as bonded to O within 2.65, 2.35 and 2.5 Å, and to H within 2.45, 2.2 and 2.25. A bond to O is broken or made if it passes that by 0.15 Å on both sides.", "film's_making": "The film is modelled by 8 cubic, periodic and stoichiometric cells of 174 atoms, with no surface and no hydrogen of their own. A learned potential cooled each from a melt, at 10 K/ps from 1,900 to 700 K, at no pressure. r²SCAN relaxed the cells to zero pressure, though a cube keeps a shear stress of about 1 GPa, and aged them: it put a vacancy (neutral, and +2) or a proton at each O, or a hydride beside each metal atom, relaxed, undid that and relaxed again, and kept any form that was over 0.04 eV lower with no O–O or metal–metal bond. A wider search can still find lower ones. A sputtered or ALD film isn't made so, and its structure may differ.", "known_errors": "In six cells of different compositions, r²SCAN's search went on with more starts at every O and about 70% more hops, but within its limits on which minima it pairs. That moved the barrier by at most 0.04 eV (3%), and D at 300 °C by at most 0.4 of a decade. An anneal by a learned potential, of 32 ps at up to 900 K, then led to a deeper site in two, by 0.12 and 0.18 eV (9 and 15% of the barrier, and about a decade in D), or in all six, by up to 0.5, if changes that span the cell count. In 14 cells the lowest site and the two weightiest saddles were converged again in a cell eight times as large, in r²SCAN at the lower cutoff and with no new search. The heights of 27 saddles moved by 0.12 eV (root mean square; 9% of the mean barrier), and by up to 0.3, while 1 didn't converge. None of those cells was of lowered density. Some of a site's depth in a hybrid may be a gain of the film's that r²SCAN lacks. The remaining tests were of single hops in such films. At the full cutoff and with opposite finite differences, 12 hops' r²SCAN prefactors moved by 0.08 of a decade (root mean square; 20%), but the harmonic approximation itself wasn't tested. At the same structures, 31 r²SCAN barriers differed in VASP by 0.05 eV (root mean square; 6%). Against the RPA at the same structures, 36 barriers of defects with H were on average 12% lower in r²SCAN, and 7 to 8% in HSE06 and DD-PBE0, while HISS's scattered by 12%. For 24 of bare vacancies, the root mean square difference was 5% in HSE06 and DD-PBE0, 10% in r²SCAN and 14% in HISS.", "lab_check": "For H⁺ in crystalline In₂O₃, HSE06's diffusivity at 450 °C was 6 times the measured one, within our bar of 30 times, but its activation energy was 44% (0.21 eV) too high, which misses our bar of 25%. In amorphous InGaZnO₄, HSE06's diffusivity (a geometric mean of eight cells) was off from four measured ones by a factor of 12 (from the logarithms' root mean square), within the bar of 30, being about 12 times too low at 100 °C and 19 times too high at 400. Its activation energy was 54% (0.44 eV) over the slope through those four, which misses the bar of 25%, and the other methods' were 46 to 68% over. The search was widened after the first comparison, in which HSE06 had a factor of 14 and 61%. The four are from one study, by way of a later paper's figure, of films rich in H whose ratio we took to be 1:1:1, and don't lie on one line: deuterium's slope up to 200 °C is 0.89 eV, and H's from 300 °C is 1.29. In crystalline ZnO, where we set no bar as measured slopes disagree, HSE06's diffusivity at 300 °C was about 85 times two measured ones, which traps may lower. Models of films' anneals and transistors' drift that were built on like calculations have missed their tests against measurements.", "cell": {"name": "cell 6", "atoms": "In12 Ga48 Zn12 O102", "side_Å": 13.08, "film's_density_g/cm³": 5.53, "defects_per_cm³": "4e+20"}, "search": "456 relaxations and 383 tried hops (23 of them in the last stage) gave 319 minima and 298 saddles that were kept. Of those, 4 sites and 21 tops were converged at 540 eV and kept, which in r²SCAN at 300 °C have 99% of the defect's time and 95% of the resistance. The main ones are given.", "lowest_sites": [{"site": "O 85 (InGaZn)", "hydrogen": [{"nearest_O_Å": 0.97, "next_O_Å": 2.35, "between_those_O_Å": 2.63, "nearest_O's_metals": "Ga at 1.89 Å (4 O), In at 2.35 Å (6 O), Zn at 2.38 Å (5 O)", "Bader_charge_e": 0.6}], "film's_change": {"furthest_move": "Zn by 0.28 Å"}, "over_the_lowest_eV": {"r²SCAN": 0.0, "HSE06": 0.0, "DD-PBE0": 0.0, "HISS": 0.0, "HSE06, relaxed": 0.0}, "share_of_the_defect's_time_in_r²SCAN": {"100 °C": "99%", "400 °C": "88%"}}, {"site": "O 164 (InGa2)", "hydrogen": [{"nearest_O_Å": 0.997, "next_O_Å": 1.77, "between_those_O_Å": 2.75, "nearest_O's_metals": "Ga at 1.96 Å (4 O), Ga at 2.16 Å (6 O), In at 2.38 Å (6 O)", "Bader_charge_e": 0.64}], "film's_change": {"furthest_move": "O by 0.17 Å"}, "over_the_lowest_eV": {"r²SCAN": 0.21, "HSE06": 0.2, "DD-PBE0": 0.2, "HISS": 0.18, "HSE06, relaxed": 0.2}, "share_of_the_defect's_time_in_r²SCAN": {"100 °C": "0%", "400 °C": "1%"}}], "lowest_way_across_in_r²SCAN": {"steps": 16, "sites": "O 172 (InGa2), O 114 (InGa2), O 117 (Ga3), O 145 (Ga3), O 115 (Ga2), O 112 (InGa2), O 103 (InGa2), O 172 (InGa2)"}, "limiting_steps": [{"step": "the proton turns on its O", "top": "a saddle", "sites": ["InGa2"], "H_moves_Å": 2.41, "film's_change": {"furthest_move": "O by 0.76 Å", "move_over_0.5_Å": "1 O", "bonds_made": "1 Ga–O"}, "hydrogen": [{"nearest_O_Å": 0.967, "next_O_Å": 2.28, "between_those_O_Å": 2.81, "nearest_O's_metals": "Ga at 1.86 Å (4 O), Ga at 1.91 Å (4 O)", "Bader_charge_e": 0.58}], "atoms_within_3.5_Å_of_the_moving_H_xyz": "H 0.00 0.00 0.00; O -0.31 -0.83 -0.39; Ga -0.05 -1.86 1.14; O -1.68 1.46 0.49; O 1.56 1.59 0.61; Ga -0.12 -0.57 -2.27; In -0.05 2.26 -0.65; O 0.82 0.97 -2.04; O -0.92 -0.74 2.38; O 1.72 -1.99 1.39; Ga -2.47 0.34 2.07; O 3.15 -0.74 -0.82; Ga 3.23 0.94 -0.02", "imaginary_wavenumber_cm⁻¹": 480, "over_the_lowest_site_eV": {"r²SCAN": 1.33, "HSE06": 1.37, "DD-PBE0": 1.38, "HISS": 1.48, "HSE06, relaxed": 1.37}, "prefactor_from_r²SCAN's_lowest_site_THz": {"100 °C": 23.0, "200 °C": 23.0, "300 °C": 23.0, "400 °C": 23.0}, "share_of_the_network's_resistance_in_r²SCAN": {"100 °C": "96%", "400 °C": "60%"}, "sets_the_barrier_in": ["r²SCAN", "HSE06", "DD-PBE0", "HSE06, relaxed"]}, {"step": "the film rearranges about the defect", "top": "a saddle", "sites": ["InGa2"], "H_moves_Å": 0.1, "film's_change": {"furthest_move": "Ga by 1.02 Å", "move_over_0.5_Å": "1 Ga and 1 O", "bonds_broken": "1 Ga–O", "bonds_made": "3 Ga–O"}, "hydrogen": [{"nearest_O_Å": 1.032, "next_O_Å": 1.5, "between_those_O_Å": 2.51, "nearest_O's_metals": "Ga at 1.85 Å (4 O), Ga at 1.88 Å (4 O)", "Bader_charge_e": 0.65}], "atoms_within_3.5_Å_of_the_moving_H_xyz": "H 0.00 0.00 0.00; O 0.55 -0.83 -0.28; O -0.50 1.40 0.22; Ga 1.09 -1.80 1.19; Ga 1.02 -0.70 -2.10; In 1.23 2.13 -0.69; O 0.15 -0.89 2.54; Ga -1.50 0.01 2.53; O -2.73 -0.29 1.20; O -0.62 -0.43 -2.92; O 2.07 0.78 -2.06; O -1.79 -2.34 -1.02; Ga -0.64 2.74 1.44; O 2.82 1.60 0.55", "imaginary_wavenumber_cm⁻¹": 104, "over_the_lowest_site_eV": {"r²SCAN": 1.12, "HSE06": 1.05, "DD-PBE0": 1.05, "HISS": 1.05, "HSE06, relaxed": 1.05}, "prefactor_from_r²SCAN's_lowest_site_THz": {"100 °C": 4.5, "200 °C": 4.1, "300 °C": 3.7, "400 °C": 3.4}, "share_of_the_network's_resistance_in_r²SCAN": {"100 °C": "1%", "400 °C": "10%"}}, {"step": "the proton moves to another O, with its O–H bond whole at the top", "top": "a saddle", "sites": ["InGa2", "InGa2"], "H_moves_Å": 1.37, "film's_change": {"furthest_move": "O by 0.79 Å", "move_over_0.5_Å": "2 O", "bonds_made": "1 Ga–O"}, "hydrogen": [{"nearest_O_Å": 1.019, "next_O_Å": 1.64, "between_those_O_Å": 2.52, "nearest_O's_metals": "Ga at 1.93 Å (4 O), Ga at 2.08 Å (4 O), In at 2.30 Å (5 O)", "Bader_charge_e": 0.65}], "atoms_within_3.5_Å_of_the_moving_H_xyz": "H 0.00 0.00 0.00; O -0.58 -0.54 0.64; O 1.23 1.08 -0.06; Ga 0.63 -0.30 2.13; Ga -2.46 0.34 0.65; O -1.35 -0.61 -2.30; O -2.28 1.59 -0.63; In -1.14 -2.67 -0.03; Ga 1.28 2.47 1.09; Ga -1.67 1.19 -2.38; O 2.78 -1.18 -0.86; O 0.87 1.51 2.62; O 0.36 -2.77 -1.47; O 2.25 -1.19 2.05; In 3.03 1.00 -1.07; Ga -0.08 -1.71 -2.90", "imaginary_wavenumber_cm⁻¹": 55, "over_the_lowest_site_eV": {"r²SCAN": 1.12, "HSE06": 1.14, "DD-PBE0": 1.15, "HISS": 1.18, "HSE06, relaxed": 1.14}, "prefactor_from_r²SCAN's_lowest_site_THz": {"100 °C": 8.9, "200 °C": 8.0, "300 °C": 7.4, "400 °C": 6.9}, "share_of_the_network's_resistance_in_r²SCAN": {"100 °C": "0%", "400 °C": "6%"}}, {"step": "the proton moves to another O", "top": "a saddle", "sites": ["Ga2", "Ga2Zn"], "H_moves_Å": 1.38, "film's_change": {"furthest_move": "O by 0.79 Å", "move_over_0.5_Å": "2 O and 1 Ga", "bonds_broken": "1 Ga–O and 1 Zn–O", "bonds_made": "1 Zn–O"}, "hydrogen": [{"nearest_O_Å": 1.171, "next_O_Å": 1.32, "between_those_O_Å": 2.47, "nearest_O's_metals": "Ga at 1.87 Å (4 O), Ga at 1.88 Å (4 O)", "Bader_charge_e": 0.63}], "atoms_within_3.5_Å_of_the_moving_H_xyz": "H 0.00 0.00 0.00; O -0.02 1.17 -0.01; O -0.08 -1.28 0.30; Ga -1.82 -1.39 0.69; Ga -0.13 1.73 1.78; O 2.35 -0.97 -0.12; O 0.57 0.14 2.51; Ga 2.07 -0.55 1.64; Ga -0.03 2.25 -1.53; Ga 1.27 -2.43 -0.57; O -2.44 -0.01 1.75; O 0.10 1.04 -2.90; O -2.60 -1.45 -1.03; O 0.19 -2.64 -2.06", "imaginary_wavenumber_cm⁻¹": 788, "over_the_lowest_site_eV": {"r²SCAN": 1.38, "HSE06": 1.38, "DD-PBE0": 1.39, "HISS": 1.39, "HSE06, relaxed": 1.38}, "prefactor_from_r²SCAN's_lowest_site_THz": {"100 °C": 92.0, "200 °C": 42.0, "300 °C": 26.0}, "share_of_the_network's_resistance_in_r²SCAN": {"100 °C": "0%", "400 °C": "0%"}, "sets_the_barrier_in": ["HISS"]}], "long-range_barrier_eV": {"r²SCAN": 1.33, "HSE06": 1.37, "DD-PBE0": 1.38, "HISS": 1.39, "HSE06, relaxed": 1.37}, "its_range_across_methods": {"eV": 0.06, "percent_of_their_mean": 4}, "that_barrier_plus_the_lowest_site's_formation_energy_eV": {"r²SCAN": 0.39, "HSE06": 0.68, "DD-PBE0": 1.16, "HISS": 1.07, "HSE06, relaxed": 0.7}, "level_(+1/−1)_between_the_lowest_forms,_with_H⁻_alone_at_−1,_from_the_conduction_edge_eV": {"r²SCAN": 0.58, "HSE06": 0.37, "DD-PBE0": -0.11, "HISS": -0.01, "HSE06, relaxed": 0.34}, "that_level_with_the_lower_of_H⁻_and_a_hydroxyl_beside_two_trapped_electrons_eV": {"r²SCAN": 0.38, "HSE06": 0.09, "DD-PBE0": -0.39, "HISS": -0.27, "HSE06, relaxed": 0.06}, "methods_agree_on_that_one's_sign": false, "diffusivity": {"100 °C": {"log10_of_D_in_cm²/s": {"r²SCAN": -18.9, "HSE06": -19.3, "DD-PBE0": -19.3, "HISS": -19.7, "HSE06, relaxed": -19.3}, "range_in_decades": 0.8, "log10_of_D_at_the_edge": {"r²SCAN": -18.9, "HSE06": -19.3, "HISS": -27.0, "HSE06, relaxed": -19.3}, "proton's_over_deuteron's_in_r²SCAN": 1.4}, "200 °C": {"log10_of_D_in_cm²/s": {"r²SCAN": -15.1, "HSE06": -15.4, "DD-PBE0": -15.5, "HISS": -15.8, "HSE06, relaxed": -15.4}, "range_in_decades": 0.7, "log10_of_D_at_the_edge": {"r²SCAN": -15.1, "HSE06": -15.4, "HISS": -21.5, "HSE06, relaxed": -15.4}, "proton's_over_deuteron's_in_r²SCAN": 1.4}, "300 °C": {"log10_of_D_in_cm²/s": {"r²SCAN": -12.6, "DD-PBE0": -13.0, "HISS": -13.3}, "range_in_decades": 0.6, "log10_of_D_at_the_edge": {"r²SCAN": -12.6}, "proton's_over_deuteron's_in_r²SCAN": 1.3}, "400 °C": {"log10_of_D_in_cm²/s": {"r²SCAN": -11.0, "HSE06": -11.1, "DD-PBE0": -11.2, "HISS": -11.5, "HSE06, relaxed": -11.1}, "range_in_decades": 0.5, "log10_of_D_at_the_edge": {"r²SCAN": -11.0, "HSE06": -11.2, "HISS": -15.4, "HSE06, relaxed": -11.2}, "proton's_over_deuteron's_in_r²SCAN": 1.3}}, "Arrhenius_fit_of_D": {"activation_energy_eV": {"r²SCAN": 1.32, "HSE06": 1.36, "DD-PBE0": 1.35, "HISS": 1.36, "HSE06, relaxed": 1.36}, "log10_of_D0_in_cm²/s": {"r²SCAN": -1.1, "HSE06": -1.0, "DD-PBE0": -1.2, "HISS": -1.3, "HSE06, relaxed": -1.0}}, "notes": ["The defect was undone at 75 minima of charge +1, and the film gained under 0.05 eV at each.", "At 1 of these sites and saddles the modes failed, or didn't suit a minimum or a saddle, so the others' stand in."], "run_times": ["rough r²SCAN relaxations of a search, in our DFT code, 70 runs (174 atoms): 40 to 465 s each on 4 vCPUs (AMD EPYC, Intel Xeon).", "rough r²SCAN searches for saddles, from guesses or nudged elastic bands, with their descents, in our DFT code, 244 runs (175 atoms): 80 to 6,169 s each on 4 vCPUs (AMD EPYC, Intel Xeon).", "rough r²SCAN searches for saddles, from guesses or nudged elastic bands, with their descents, in our DFT code, 23 runs (175 atoms): 96 to 720 s each on 8 vCPUs (AMD EPYC, Intel Xeon).", "rough r²SCAN relaxations of a search, in our DFT code, 11 runs (174 atoms): 28 to 202 s each on 8 vCPUs (AMD EPYC, Intel Xeon).", "r²SCAN relaxation and single point, in our DFT code, 5 runs (175 atoms): 175 to 819 s each on 8 vCPUs (AMD EPYC, Intel Xeon).", "single points in HSE06, DD-PBE0, HISS, with the search for lower states, in our DFT code, 5 runs (175 atoms): 737 to 1,797 s each on 16 vCPUs (AMD EPYC, Intel Xeon).", "HSE06 relaxation and single point, in our DFT code, 4 runs (175 atoms): 25 to 28 s each on one H100.", "the whole cell's rough r²SCAN force constants, by finite differences, in our DFT code, 3 runs (175 atoms): 9,090 to 13,602 s each on 4 vCPUs (AMD EPYC, Intel Xeon).", "single points in HSE06, DD-PBE0, HISS, with the search for lower states, in our DFT code, 20 runs (175 atoms): 41 to 55 s each on one H100.", "HSE06 relaxation and single point, in our DFT code (175 atoms): 420 s on 16 vCPUs (AMD EPYC).", "the whole cell's rough r²SCAN force constants, by finite differences, in our DFT code, 21 runs (175 atoms): 139 to 210 s each on one H100.", "r²SCAN saddle search and single point, in our DFT code, 20 runs (175 atoms): 209 to 1,528 s each on 8 vCPUs (AMD EPYC, Intel Xeon).", "HSE06 saddle search and single point, in our DFT code, 18 runs (175 atoms): 30 to 69 s each on one H100.", "HSE06 saddle search and single point, in our DFT code, 2 runs (175 atoms): 873 to 967 s each on 16 vCPUs (AMD EPYC).", "the molecule H₂ in each method, in our DFT code (2 atoms): 68 s on one H200."]}